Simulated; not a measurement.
{"formula": "SrMgCu", "space_group": "P-62m", "property": "orbital make-up of the electronic states", "method": {"name": "r²SCAN, with Löwdin's projections of the states", "program": "our DFT code", "known_error": "In our tests on 61 crystals, our DFT code and VASP agreed within 0.05 eV on a centre and 1 point on a share nine times in ten, but another choice of orbitals often changes a share by 10 to 60% of itself, and typically moves a centre by 0.1 eV, or by 0.3 for an early metal's d and 0.7 for a metal's p."}, "notes": ["Our DFT code projects the states on free atoms' orbitals, made orthogonal by Löwdin's method, and our own script averages over energy, so counts and shares are approximate.", "A shell's centre is the mean energy of the middle 80% of its filled states, over all its element's atoms, and its marks are the means around their 10% and 90% points. Its count includes its share of the bonds, so a formally empty shell has one too.", "Energies are from the Fermi level, and states are counted down to −12 eV. A shell may have gaps between its marks, so its centre is a mean and needn't be a level. Weight in a distant band can pull a mark far out, and the centre too.", "Densities of states are of both spins, and are converged to about 5%, except beside narrow peaks and in dips. Those at the Fermi level are averaged over about 0.1 eV, so beside a steep edge they take in its tail.", "The empty d shell of Sr is projected on for the shares, and not for the counts.", "The d shell of Sr is wide enough to take in part of the neighbours' states, so its weight at the Fermi level can be too high."], "caution": "Some of these results are doubtful; see the notes after them.", "structure": {"cell": {"a": 7.843, "c": 4.35}, "sites": [["Sr", "3f", 0.4141, 0, 0], ["Mg", "3g", 0.7693, 0, 0.5], ["Cu", "1a", 0, 0, 0], ["Cu", "2d", "1/3", "2/3", 0.5]], "relaxed_in": "r²SCAN", "starting_structure": "a calculated one from the Alexandria database"}, "values": {"filled_shells": {"Cu 3d": {"electrons_per_atom": 9.9, "centre_eV": -2.88, "lower_mark_eV": -3.1, "upper_mark_eV": -2.7}}, "states_at_the_fermi_level_per_eV_per_atom": 0.68, "mean_states_per_eV_per_atom_in_ranges_from_the_fermi_level": {"−1.5 to 0 eV": 0.41, "−0.3 to 0 eV": 0.51, "0 to 0.3 eV": 0.77, "0 to 1.5 eV": 0.62}, "shares_at_the_fermi_level_percent": {"Sr 4d": 48, "Cu 3d": 3, "the rest": 49}, "states_at_the_fermi_level_per_eV_per_atom_of_its_element": {"Sr 4d": 0.97, "Cu 3d": 0.063}}, "ground_state": {"method": "r²SCAN", "program": "our DFT code", "energy_above_hull_meV_per_atom": 71, "magnetic_order": "none"}, "notes_on_the_results": {"notes": ["Within 1.5 eV of the Fermi level the density of states, per eV and atom and averaged over about 0.1 eV, is highest (0.79) at +0.15 eV. It stays above half of that from −0.68 to +1.18 eV. Within 1.5 eV of the Fermi level it is lowest (0.22) at −0.95 eV.", "The rest of the states lies in shells that aren't named, such as most elements' outer s, or in no orbital, as between the atoms. At the Fermi level it is so large that the named shells are a poor description. Most metals' empty p shells aren't projected on, so their neighbours' counts and shares take in part of that weight.", "The remaining notes are on the crystal's structure and ground state.", "Another structure of this formula, one from Alexandria in space group Pnma, lies 12 meV per atom below the crystal."]}, "run_times": {"this_property": ["Our DFT code, r²SCAN single point with density of states, 2 runs (9 atoms, 288 k-points, 1,500-point k-mesh for the density of states): 20 to 23 s each on 16 vCPUs (AMD EPYC).", "Of these, the runs added for the analysis of the shells (methods run: r²SCAN) used 6.1 vCPU-minutes.", "Of these, the runs added for the analysis of the Fermi level (methods run: r²SCAN) used 5.3 vCPU-minutes.", "A calculation may also rest on runs that weren't added for it."]}}